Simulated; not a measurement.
{"subject": "Ge with N on 1.56% of the Ge sites (6.8×10²⁰ cm⁻³)", "series": ["Dopants on 1.56% of the Ge sites of Ge (6.8×10²⁰ cm⁻³)", "N in Ge"], "host": {"name": "Ge", "space_group": "Fd-3m", "conventional_vectors_ang": {"a": [5.676, 0.0, 0.0], "b": [0.0, 5.676, 0.0], "c": [0.0, 0.0, 5.676]}, "about": "Its lattice was relaxed beforehand in our DFT code, with r²SCAN. Its conduction edge is taken at L, whose valleys hold nearly all of its electrons, though at this lattice most of these methods put the valley at Γ a little lower.", "conduction_edge_at": "L", "valence_edge_at": "Γ"}, "cell": {"about": "One neutral dopant in a periodic cell with the undoped lattice, so the dopants form an ordered array, all of them substitutional, with no pairs, clusters or compensating defects. It doesn't show whether so much can be dissolved, or how much of it would be active in a real sample. In particular, one neutral dopant can't form a negative DX centre by taking another's electron.", "formula": "Ge63N", "nearest_dopants_apart_ang": 11.4, "vectors_ang": [[11.353, 0.0, 0.0], [0.0, 11.353, 0.0], [0.0, 0.0, 11.353]]}, "structure": {"method": "r²SCAN in VASP 6.6.1 (our patched build), on a k-mesh of 3×3×3, through Γ, with our own optimiser. PBEsol first relaxed 6 starts with no symmetry in a cell of 64 atoms: the dopant on its site, with its neighbours moved out or in, with a bond broken in either of two ways, and shaken. r²SCAN then relaxed the lowest few there, each with the symmetry that it nearly had, and the best once more with no symmetry and a bond stretched. A form with less symmetry is taken only if it's lower by about 0.03 eV. In r²SCAN, a dopant whose valence differs from the replaced atom's began with a moment, and unless one is given lost it, or was lower without it. A hybrid's own relaxation, which wasn't run, might trap a carrier that this leaves free.", "site": "Ge site, beside 4 Ge", "point_group": "-43m", "keeps_the_site's_symmetry": true, "dopant's_move_ang": 0.0, "bonds_ang": ["Ge 2.147", "Ge 2.147", "Ge 2.147", "Ge 2.147"], "the_replaced_atom's_bonds_ang": ["Ge 2.458", "Ge 2.458", "Ge 2.458", "Ge 2.458"], "atoms_near_the_dopant_ang": ["N 0.000 0.000 0.000", "Ge -1.239 -1.239 -1.239", "Ge -1.239 1.239 1.239", "Ge 1.239 -1.239 1.239", "Ge 1.239 1.239 -1.239", "Ge 0.012 2.778 2.778", "Ge -0.012 2.778 -2.778", "Ge -0.012 -2.778 2.778", "Ge 0.012 -2.778 -2.778", "Ge 2.778 0.012 2.778", "Ge 2.778 -0.012 -2.778", "Ge 2.778 2.778 0.012", "Ge 2.778 -2.778 -0.012", "Ge -2.778 -0.012 2.778", "Ge -2.778 0.012 -2.778", "Ge -2.778 2.778 -0.012", "Ge -2.778 -2.778 0.012"]}, "lattice_strain": {"method": "r²SCAN in VASP 6.6.1 (our patched build): the doped cell's stress, less the undoped cell's and corrected for the plane waves' cutoff and the forces left on its atoms, over the host's stiffness. This is the strain that would free the cell, to first order, averaged over the dopant's orientations. It includes the free carriers' own effect. The bands below are at the undoped lattice, and the gap's further change is the undoped host's under this strain, in r²SCAN.", "known_error": "Against measured lattices, for 17 dopants in Si, Ge, diamond, GaAs, GaSb and two oxides, the median error in the strain over the dopants' density was 0.25 Å³, or 9%, with every sign right, which passed our check. In those oxides, Nb's in SrTiO₃ was 1% too large, and Sn's in In₂O₃ 37% too small. It has no layered host.", "mean_linear_strain_percent": -0.482, "linear_strain_over_the_dopants'_density_ang3": -7.05, "gap's_further_change_eV": 0.049}, "bands": {"method": "Each method is a self-consistent run in VASP 6.6.1 (our patched build) on the structure above, with a Gaussian smearing of 0.08 eV and no spin–orbit coupling. Our own script unfolds its orbitals by projecting them on the host's Bloch states. A doped cell's band edge is where most of the weight of the host's edge state has gone, so the dopant's own states may lie in the gap beyond it. Where the dopant splits degenerate states, an edge or valley is the mean of those that fold onto one k-point of the cell. Changes are from the same cell with no dopant, and an edge's own shift is against the mean potential at the cores of the host's atoms beyond the dopant's neighbours. A share on an atom is that of the weight within all the atoms' spheres. Carriers count as free where over half of their orbital (or 35%, if that gives a whole number of them) lies on the host's few states nearest the edge, or nearly all on its nearest dozen, and the edge itself holds some. Two filled orbitals that share one such state evenly count as one. The plane waves reach 430 eV, with the PAW files Ge_GW and N_GW. Levels are from the doped cell's valence edge, and their ranges are over the k-points that were run. The dopant's own are the states with over a quarter of their weight on it, within the energies that were looked at. For these levels, an edge that isn't well defined is taken as the undoped cell's, aligned by the potential at the cores, or, in a cell with no free carriers or partly filled band, as its lowest empty level, if that is higher.", "known_error": "Which of a dopant's carriers are bound, and its own levels, weren't checked against measurements, and one dopant in a cell can't be a mixture of charge states. Mo on 6.25% of In₂O₃'s In sites has no free electrons here in HSE06, though measured Mo-doped films have 2 to 5×10²⁰ cm⁻³. In our tests on F in ZnO and Al in Si, a cutoff of 620 eV with finer grids moved the meta-GGAs' change of gap, Fermi level and mass by at most 1%. For Al in 54 atoms of Si, a finer k-mesh moved HSE06's by 3%, 1% and under 1%. The array's shape matters. For 147 dopants in two shapes of cell, scaled to one concentration, r²SCAN's change of gap differed by a median of 0.012 eV (28% of it), and for one in ten by over 0.04 eV, or more than its own size.", "HSE06, a screened hybrid": {"k_mesh": "2×2×2, shifted off Γ", "spin": "It was run without spin.", "outcome": "It gives no free carriers to the host's bands. The Fermi level lies in a partly filled band of the dopant's own making.", "undoped_gap_eV": 0.734, "conduction_edge": {"note": "It isn't well defined, since the dopant spreads its weight over levels that lie well apart.", "split_between": [{"shift_eV": -1.223, "weight_percent": 8}, {"shift_eV": -0.06, "weight_percent": 70}, {"shift_eV": 0.011, "weight_percent": 11}]}, "valence_edge": {"shift_eV": -0.07, "weight_kept_percent": 93, "on_the_dopant_percent": 1.6}, "next_valleys": [{"band": "conduction", "at": "Γ", "from_the_edge_when_undoped_eV": -0.043, "change_eV": null}, {"band": "conduction", "at": "0.81 of the way from Γ to X", "from_the_edge_when_undoped_eV": 0.323, "change_eV": null}], "impurity_bands_in_the_gap": [{"range_at_its_few_k_points_eV": [0.0, 0.58], "on_the_dopant_percent": 9, "on_its_neighbours_percent": 26, "can_hold_electrons": 2}], "energies_looked_at_eV": [-1.1, 2.2], "notes": ["Its k-mesh is too coarse to give a wide band's mean level or filling, and may part one such band into several entries.", "In this method the undoped conduction band has another state 0.03 eV further into the gap than the edge that is followed, and so a narrower gap than is given."]}, "r²SCAN, a meta-GGA": {"k_mesh": "6×6×6, shifted off Γ", "spin": "It was started with a moment, and lost it.", "outcome": "It gives no free carriers to the host's bands. The Fermi level lies in a partly filled band of the dopant's own making.", "undoped_gap_eV": 0.448, "conduction_edge": {"note": "It isn't well defined, since the dopant spreads its weight over levels that lie well apart.", "split_between": [{"shift_eV": -1.153, "weight_percent": 8}, {"shift_eV": -0.052, "weight_percent": 69}, {"shift_eV": 0.004, "weight_percent": 11}]}, "valence_edge": {"shift_eV": -0.074, "weight_kept_percent": 92, "on_the_dopant_percent": 1.9}, "next_valleys": [{"band": "conduction", "at": "Γ", "from_the_edge_when_undoped_eV": -0.061, "change_eV": null}, {"band": "conduction", "at": "0.81 of the way from Γ to X", "from_the_edge_when_undoped_eV": 0.346, "change_eV": null}], "impurity_bands_in_the_gap": [{"mean_eV": 0.24, "range_eV": [-0.21, 0.41], "filled_percent": 50, "on_the_dopant_percent": 10, "on_its_neighbours_percent": 27, "can_hold_electrons": 2}], "energies_looked_at_eV": [-1.1, 1.9], "notes": ["In this method the undoped conduction band has another state 0.06 eV further into the gap than the edge that is followed, and so a narrower gap than is given."]}, "TASK, a meta-GGA made for band gaps": {"k_mesh": "6×6×6, shifted off Γ", "spin": "It was started with a moment, and lost it.", "outcome": "It gives no free carriers to the host's bands. The Fermi level lies in a partly filled band of the dopant's own making.", "undoped_gap_eV": 0.786, "conduction_edge": {"note": "It isn't well defined, since the dopant spreads its weight over levels that lie well apart.", "split_between": [{"shift_eV": -1.281, "weight_percent": 8}, {"shift_eV": -0.071, "weight_percent": 68}, {"shift_eV": 0.0, "weight_percent": 11}]}, "valence_edge": {"shift_eV": -0.078, "weight_kept_percent": 92, "on_the_dopant_percent": 1.9}, "next_valleys": [{"band": "conduction", "at": "Γ", "from_the_edge_when_undoped_eV": -0.077, "change_eV": null}, {"band": "conduction", "at": "0.81 of the way from Γ to X", "from_the_edge_when_undoped_eV": 0.439, "change_eV": null}], "impurity_bands_in_the_gap": [{"mean_eV": 0.43, "range_eV": [-0.03, 0.62], "filled_percent": 50, "on_the_dopant_percent": 11, "on_its_neighbours_percent": 29, "can_hold_electrons": 2}], "energies_looked_at_eV": [-1.1, 2.3], "notes": ["In this method the undoped conduction band has another state 0.08 eV further into the gap than the edge that is followed, and so a narrower gap than is given."]}, "LAK, a meta-GGA made for gaps and bonding": {"k_mesh": "6×6×6, shifted off Γ", "spin": "It was started with a moment, and lost it.", "outcome": "It gives no free carriers to the host's bands. The Fermi level lies in a partly filled band of the dopant's own making.", "undoped_gap_eV": 0.754, "conduction_edge": {"note": "It isn't well defined, since the dopant spreads its weight over levels that lie well apart.", "split_between": [{"shift_eV": -1.197, "weight_percent": 8}, {"shift_eV": -0.058, "weight_percent": 68}, {"shift_eV": 0.055, "weight_percent": 11}]}, "valence_edge": {"shift_eV": -0.066, "weight_kept_percent": 93, "on_the_dopant_percent": 1.7}, "next_valleys": [{"band": "conduction", "at": "Γ", "from_the_edge_when_undoped_eV": 0.032, "change_eV": null}, {"band": "conduction", "at": "0.81 of the way from Γ to X", "from_the_edge_when_undoped_eV": 0.301, "change_eV": null}], "impurity_bands_in_the_gap": [{"mean_eV": 0.39, "range_eV": [-0.03, 0.56], "filled_percent": 50, "on_the_dopant_percent": 11, "on_its_neighbours_percent": 30, "can_hold_electrons": 2}], "energies_looked_at_eV": [-1.1, 2.1]}, "agreement": "The methods agree on the number of free carriers."}, "run_times": ["PBEsol relaxation of a doped cell in VASP, 6 runs (64 atoms): 195 to 635 s each on 8 vCPUs (AMD EPYC, Intel Xeon).", "r²SCAN relaxation of a doped cell in VASP, 3 runs (64 atoms): 309 to 2,069 s each on 32 vCPUs (AMD EPYC).", "r²SCAN bands of the doped cell in VASP, 2 runs (64 atoms): 318 to 816 s each on 32 vCPUs (AMD EPYC, Intel Xeon).", "r²SCAN stress of the doped cell in VASP (64 atoms): 994 s on 32 vCPUs (AMD EPYC).", "r²SCAN stress of the undoped cell in VASP (64 atoms): 1,001 s on 16 vCPUs (AMD EPYC).", "r²SCAN bands of the undoped cell in VASP (64 atoms): 387 s on 32 vCPUs (AMD EPYC).", "TASK bands of the doped cell in VASP (64 atoms): 789 s on 32 vCPUs (AMD EPYC).", "TASK bands of the undoped cell in VASP (64 atoms): 327 s on 32 vCPUs (AMD EPYC).", "LAK bands of the doped cell in VASP (64 atoms): 1,169 s on 32 vCPUs (AMD EPYC).", "LAK bands of the undoped cell in VASP (64 atoms): 524 s on 32 vCPUs (AMD EPYC).", "HSE06 bands of the doped cell in VASP (64 atoms): 1,484 s on 32 vCPUs (AMD EPYC).", "HSE06 bands of the undoped cell in VASP (64 atoms): 1,553 s on 32 vCPUs (AMD EPYC)."]}